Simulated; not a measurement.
{"material": "amorphous Al₈₀Si₁₄Zr₆ oxide", "nominal_atomic_percent": {"Al": 30.77, "O": 61.54, "Si": 5.38, "Zr": 2.31}, "how_its_cells_were_made": "The learned potential PET-MAD-S 1.6 cooled 6 melts of about 98 atoms (starting temperature 3200 to 3300 K) at 70 to 73 K/ps, with its pressure corrected to DFT's, to 45% of their starting temperature, and then to 300 K in a few ps. VASP, in r²SCAN+rVV10 without spin, then relaxed each glass's atoms and volume at 0 K. Springs kept the hot anions from pairing. So fast a quench leaves more disorder than a real glass has, and the composition may really crystallise or unmix.", "cell": "Number 2 of 6. One cell's values scatter about the glass's.", "atoms_in_the_cell": {"Al": 30, "O": 61, "Si": 6, "Zr": 2}, "structure": {"method": "A learned potential's quench, last relaxed in r²SCAN+rVV10 by our DFT code.", "cubic_cell_side_angstrom": 10.323, "positions_angstrom": {"Al": [[1.66, 9.33, 1.58], [9.94, 7.5, 0.9], [4.48, 5.31, 5.18], [9.95, 1.53, 9.57], [6.73, 9.03, 1.55], [2.16, 10.31, 9.12], [1.2, 4.93, 2.4], [2.72, 1.85, 2.91], [2.43, 7.16, 3.75], [8.44, 7.43, 6.45], [9.19, 9.45, 8.52], [6.19, 3.33, 6.62], [4.86, 5.44, 0.27], [5.25, 3.0, 1.06], [4.97, 8.26, 9.28], [4.48, 0.45, 0.48], [7.62, 1.8, 1.17], [4.19, 9.57, 3.29], [2.41, 7.28, 9.39], [6.21, 5.82, 7.82], [2.69, 2.96, 9.75], [6.47, 4.35, 3.28], [0.5, 8.88, 5.65], [0.12, 3.07, 4.62], [0.51, 2.44, 1.6], [6.37, 7.5, 4.12], [4.44, 1.1, 7.52], [5.8, 1.7, 4.06], [7.68, 6.97, 9.68], [6.75, 0.73, 8.86]], "O": [[9.72, 8.5, 7.0], [1.88, 4.4, 9.16], [6.03, 1.91, 7.71], [1.25, 2.07, 10.28], [3.83, 1.9, 1.34], [7.54, 4.26, 7.33], [8.39, 0.53, 9.38], [5.08, 9.66, 1.76], [3.34, 6.64, 5.23], [1.76, 2.27, 4.72], [6.5, 8.22, 10.29], [5.15, 10.1, 9.19], [0.84, 7.36, 4.67], [9.79, 2.25, 3.26], [4.88, 8.47, 4.42], [9.42, 1.55, 0.98], [6.26, 3.22, 4.85], [3.99, 6.94, 10.15], [1.31, 7.7, 0.33], [6.34, 2.46, 2.53], [9.81, 9.86, 4.68], [2.13, 9.32, 6.02], [6.28, 5.71, 9.58], [4.93, 9.93, 6.59], [7.73, 3.51, 0.61], [3.97, 2.21, 6.29], [3.03, 8.79, 8.53], [2.53, 5.99, 2.54], [1.92, 3.3, 2.31], [8.09, 4.79, 2.84], [7.38, 9.9, 7.49], [5.16, 4.83, 6.78], [8.7, 6.07, 0.51], [7.19, 7.86, 2.69], [5.89, 5.81, 4.27], [9.06, 8.18, 9.74], [7.06, 8.26, 5.62], [4.26, 3.83, 10.06], [10.2, 6.52, 2.48], [6.1, 1.57, 0.15], [2.05, 6.56, 7.81], [3.16, 1.43, 8.71], [2.82, 9.97, 0.4], [7.7, 6.81, 7.87], [0.44, 0.04, 8.79], [5.14, 7.37, 7.73], [6.72, 0.48, 4.9], [1.39, 0.73, 2.37], [5.39, 4.67, 1.81], [7.65, 0.15, 1.99], [2.65, 8.75, 2.97], [9.42, 3.06, 5.97], [4.13, 0.99, 3.75], [8.77, 6.47, 5.04], [2.07, 4.12, 6.56], [3.67, 3.96, 4.47], [10.22, 4.19, 1.33], [9.48, 2.85, 8.58], [0.42, 4.78, 4.12], [10.15, 5.13, 7.49], [10.23, 9.06, 1.79]], "Si": [[6.54, 9.76, 6.1], [10.02, 6.27, 4.08], [9.14, 3.81, 7.37], [2.86, 3.12, 5.57], [8.63, 4.63, 1.32], [1.44, 5.04, 7.76]], "Zr": [[9.52, 0.24, 2.93], [3.64, 8.22, 6.5]]}}, "density": {"method": "The volume that VASP's r²SCAN+rVV10 gave after the learned potential's quench.", "known_error": "It was 4% from the measured density (root mean square) in 45 oxide glasses and dense films.", "g_per_cm3": 3.22}, "thermal_conductivity": {"method": "Calculated by the harmonic theory of Allen and Feldman, in r²SCAN+rVV10 without spin, by our plane-wave PAW DFT code. That relaxed the cell's atoms again at its volume, to 0.003 eV/Å, and found its force constants by perturbation theory, at 500 eV and Γ. They were interpolated to 4×4×4 wavevectors, with the long-ranged forces of the Born charges. A mode's diffusivity sums its couplings to the others by the heat flux, and we gave that sum's delta function a Gaussian's standard deviation of 1.5 meV, which is four spacings of the lower half of the modes. The modes have Bose–Einstein statistics, and the structure is frozen at every temperature. Anharmonicity, the long free paths of sound waves, any electrons' heat and a film's interfaces are left out.", "known_error": "It usually reads low, and it failed its check on films. For about 55 bulk oxide glasses at room temperature, it gave a median 0.8 of the measured value, and 0.65 to 1.1 for eight in ten. About a quarter of those were measured as diffusivities, which we multiplied by our own heat capacities. For 19 oxide and nitride films the median was 0.8 too, but that range was 0.5 to 1.6, and it predicted the changes between one laboratory's films no better than assuming none. In–Zn and In–Ga–Zn oxides read 0.45 to 0.75, and no oxide of Hf or Zr could be checked. Other temperatures are nearly unchecked, and the cold values can be much lower still, as Si₃N₄'s was at 100 K.", "at_300_k_w_per_m_k": 1.27, "along_x_y_and_z_at_300_k_w_per_m_k": [1.34, 1.31, 1.18], "by_temperature_w_per_m_k": {"100 K": 0.491, "150 K": 0.772, "200 K": 0.99, "250 K": 1.15, "300 K": 1.27, "400 K": 1.43, "500 K": 1.52, "600 K": 1.58}}, "dielectric_response": {"method": "Perturbation theory in r²SCAN+rVV10 by our DFT code, on a shifted 2×2×2 mesh, with the ions' part from the harmonic modes at Γ. One soft mode can dominate that part in a cell.", "known_error": "These weren't themselves checked against measurements. In 356 oxide cells both constants were a median 2% above those of a method in VASP, whose static constant erred by about 25% against measured oxides. That one was 1.6 to 1.8 times too high for five of nine films with much La or Zr, and only 0.4 to 0.6 of the four highest measured constants, those of Nb₂O₅, SrTa₂O₆, LaLuO₃ and a bismuth borate.", "electronic_dielectric_constant": 2.83, "static_dielectric_constant": 8.84, "mean_born_charges_e": {"Al": 2.81, "O": -1.84, "Si": 3.25, "Zr": 4.39}}, "run_times": ["r²SCAN+rVV10 relaxation, perturbation theory with a field and Allen–Feldman sums in our DFT code (99 atoms): 342 s on 16 vCPUs (AMD EPYC)."]}